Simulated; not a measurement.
{"formula": "Ca5Ga6O14", "space_group": "Cmc2_1", "property": "point defect", "of": {"defect": "Ca on Ga's site", "site": ["Ga", "8b", 0.244, 0.097, 0.2687]}, "method": {"name": "r²SCAN supercell at one k-point, searched from several starting structures in PBEsol, corrected for its size, and set against HSE06's band edges", "program": "VASP 6.6.1, with our DFT code for the band edges and the permittivity, and pydefect 0.10.1 for the correction", "known_error": "This sort of defect wasn't checked systematically, but donors' levels deeper than 0.1 eV were 0.4 eV from measured ones on average, and anion vacancies' 0.6 eV, and localised holes were up to 0.8 eV too deep; formation energies were 0.5 eV off for Schottky and Frenkel pairs, nearly all in halides, and a like calculation of neutral oxygen vacancies was 0.8 eV off."}, "notes": ["The remaining notes are on the crystal's structure and ground state.", "The gap in r²SCAN is typically 20 to 30% too narrow, by our tests."], "caution": "Some of these results are doubtful; see the notes after them.", "values": {"host_band_gap_eV": 4.91, "stable_charges": [0, -1], "further_charges_may_be_stable": true, "transition_levels": [{"charges": "0/-1", "above_valence_band_eV": 1.55, "below_conduction_band_eV": 3.35, "kind": "hole localised at the defect"}], "formation_energy_with_fermi_level_at_valence_band_top_eV": {"0": 2.57, "-1": 4.13}, "formation_energy_with_fermi_level_in_mid_gap_eV": 1.67, "growth_for_these_energies": {"favours_the_defect": "most", "chemical_potentials_from_elements_at_0_K_eV": {"Ca": -5.34, "Ga": -3.8}, "in_equilibrium_with": ["O₂ gas at 1000 K and 1 bar", "solid CaO from the Materials Project"]}, "opposite_growth": {"chemical_potentials_from_elements_at_0_K_eV": {"Ca": -2.8, "Ga": 0.0}, "in_equilibrium_with": ["elemental Ga", "solid Ca₃Ga₄O₉ from the Materials Project"], "adds_to_formation_energy_eV": 1.27}, "unpaired_electrons": {"0": 1, "-1": 0}, "capture_of_a_carrier": {"charge_before": 0, "captures": "electron", "zero_phonon_line_eV": 3.36, "relaxation_energy_eV": 1.09, "mean_phonon_energy_meV": 54, "huang_rhys_factor": 20.3, "classical_barrier_to_nonradiative_capture_eV": 1.17, "emission_peak_if_radiative_eV": 2.26, "emission_width_at_300_K_eV": 0.65}}, "structure": {"cell": {"a": 11.49, "b": 11.269, "c": 10.473}, "sites": [["Ca", "4a", 0, 0.0268, 0], ["Ca", "8b", 0.1427, 0.316, 0.0452], ["Ca", "8b", 0.1586, 0.3999, 0.4974], ["Ga", "4a", 0, 0.1997, 0.3049], ["Ga", "4a", 0, 0.4997, 0.2799], ["Ga", "8b", 0.1437, 0.1453, 0.7371], ["Ga", "8b", 0.244, 0.097, 0.2687], ["O", "4a", 0, 0.1129, 0.6723], ["O", "4a", 0, 0.2005, 0.1314], ["O", "4a", 0, 0.3534, 0.3672], ["O", "4a", 0, 0.4884, 0.1082], ["O", "8b", 0.1253, 0.1245, 0.3794], ["O", "8b", 0.1263, 0.4342, 0.8665], ["O", "8b", 0.1608, 0.1494, 0.9096], ["O", "8b", 0.2138, 0.2781, 0.6626], ["O", "8b", 0.2346, 0.028, 0.654]], "relaxed_in": "r²SCAN", "starting_structure": "a calculated one from the Materials Project"}, "ground_state": {"method": "r²SCAN", "program": "our DFT code", "energy_above_hull_meV_per_atom": 2, "magnetic_order": "none"}, "notes_on_the_results": {"notes": ["Charges from +1 to −1 were calculated, in a supercell of 100 atoms whose images lie 11.3 Å apart. There, at one mean-value k-point, away from Γ, VASP relaxed nine defect structures with PBEsol, and then, with r²SCAN, the best at each charge that the defect held. A relaxation stops, often at its first step in the second functional, once it is predicted to gain under 4 meV more in the first or 8 meV in the second, and that gain is counted. One that runs out of steps may have up to 50 meV left. The size correction (after Kumagai and Oba) uses a static permittivity of 7.8 to 11.8 by axis. Of three sites it is on the one that is lowest at a charge of −1, by 0.11 and 0.22 eV in PBEsol. Its other charges were started only there, and on another site its levels may differ. Of the four sites that Ga has, only three were calculated.", "Aligned by the mean electrostatic potential, HSE06's valence-band top lies 0.76 eV below r²SCAN's, and its conduction-band bottom 0.34 eV above r²SCAN's, whose gap is 3.81 eV with the supercell's settings. Unless it is said below, a deep level stays put while those edges move, so its depth changes by that edge's shift.", "At the level (0/−1) the hole is localised on a single O (one with 4 Ca and 1 Ga neighbours). Its energy is taken from the orbital that it empties, in the distorted cell with that orbital filled, since r²SCAN would spread it out, and moves with the valence-band top from r²SCAN to HSE06. It isn't known whether the defect can turn positive, since no starting structure put a second hole into the first one's distortion.", "At a charge of −1, it has 4 O at 2.18 to 2.22 Å, where Ga had 4 O at 1.82 to 1.86 Å, and lies 0.3 Å off the site, and one O atom has moved 0.7 Å away from the defect's site. At a charge of 0 the defect has the localised hole. 76% of its orbital is on one O, with 8% on another O nearby. The first O's bond to Ga, of 1.84 Å, lengthens by 0.09 Å, and its 4 bonds to Ca, of 2.22 to 3.02 Å, lengthen by between 0.01 and 0.26 Å.", "These energies put the crystal 2 meV per atom above its competing phases of other formulas, which is within the functional's error, so it is taken as level with them, which narrows the chemical potentials' range or fixes them.", "At a charge of 0 the defect can capture an electron from the conduction-band bottom, which frees 3.36 eV. The atoms then move, by 3.3 amu^½ Å in mass-weighted distance, and give 1.09 eV to phonons, so the emission peaks at 2.26 eV. Of that relaxation, 0.37 eV is the correction for the cell's size, mostly for the ions' polarisation beyond it. The motion and its forces are only those within the cell. By the forces that set off that motion, the phonons' mean energy is 54 meV, and so the Huang–Rhys factor is 20. That makes the band 0.57 eV wide at half its height in the cold, and 0.65 eV at 300 K. The two states' parabolas cross 1.2 eV up, which is the classical barrier to capture without light. Any error in HSE06's gap passes into these energies. Stiff modes rule the phonons' mean energy, so the Huang–Rhys factor is a lower bound. In our tests in GaN, this method's emission peaks were 0.15 to 0.9 eV too low.", "At a charge of +1, r²SCAN's own state would be stable. It is left out, since this method can't put a further hole's energy on the same footing as the trapped first one's, so the defect may well turn positive.", "These further numbers aren't settled. A state at a charge of +1 isn't counted, since this method can't put a further, loosely held hole on the same footing as the trapped first one. If it is counted, then by r²SCAN's own states, at +1, 0 and −1, without the trapped one, (+1/0) lies 0.72 eV above the valence-band top.", "By this method a hole also traps itself in the perfect crystal, by 1.09 eV, so no more than the rest of its depth binds it to the defect.", "O₂ is taken as no richer than at 1000 K and 1 bar, and all else is at 0 K. With the Fermi level less than 0.78 eV below the conduction-band bottom its energy is below zero, so it would form until it had pushed the Fermi level back.", "Only the nearest neighbours are listed, so longer bonds may be left out. HSE06 often makes so wide a gap too narrow, by a few tenths of an eV or, in the widest, by over 2 eV, so levels may lie further from one edge or both than is given, and one just inside the true gap may be missed. The edges' error also passes into the formation energies of charged states, and of those with a shallow or localised carrier."]}, "run_times": {"this_property": ["Our DFT code, r²SCAN single point (50 atoms, 16 k-points): 30 s on 4 vCPUs (AMD EPYC).", "Our DFT code, HSE06 single point with band energies (50 atoms, 8 k-points, bands at 1 k-point): 5.7 min on 16 vCPUs (AMD EPYC).", "Our DFT code, r²SCAN single point with band energies (50 atoms, 32 k-points, bands at 4 k-points): 14 s on 16 vCPUs (AMD EPYC).", "Our DFT code, r²SCAN DFPT Γ-point phonons, permittivity and Born charges with their ground state (50 atoms, 16 k-points, further k-points of its own for the field's response): 5.0 min on 16 vCPUs (AMD EPYC).", "pydefect, finite-size charge corrections, 19 runs: 2 to 4 s each on 4 vCPUs, summing to 47 s.", "Its runs, timed or not, include those on the perfect crystal, and any on an element, but not those behind its hull of competing phases."]}}